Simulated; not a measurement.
{"formula": "MoMnCo", "space_group": "Imma", "property": "a calculation that gave no result", "of": {"calculation": "magnetocrystalline anisotropy", "settings": {"functional": "r2SCAN", "self-consistent": false}}, "method": {"name": "magnetocrystalline anisotropy, for the crystal as relaxed in r²SCAN", "program": "dft"}, "notes": ["The remaining notes are on the crystal's structure and ground state.", "r²SCAN puts the magnetic metals Cr, Fe and Co too low in energy beside many of their compounds, so one that has been made can seem unstable, most of all where that element is among its competing phases.", "r²SCAN can give a metal moments that are too large, or that the real one lacks, and can choose the wrong order."], "structure": {"cell": {"a": 4.69, "b": 4.795, "c": 6.69}, "sites": [["Mo", "4e", 0, 0.25, 0.6283], ["Mn", "4c", 0.25, 0.25, 0.25], ["Co", "4a", 0, 0, 0]], "relaxed_in": "r²SCAN", "starting_structure": "a calculated one from the Alexandria database"}, "ground_state": {"method": "r²SCAN", "program": "dft", "energy_above_hull_meV_per_atom": 199, "magnetic_order": "antiferromagnetic"}, "notes_on_the_results": {"notes": ["The anisotropy is not settled, since the spins' response to spin–orbit coupling comes out unstable. An unstable response may be the method's fault, or the calculated collinear order may be no minimum."]}, "run_times": {"this_calculation": ["r²SCAN single point with force-theorem magnetic anisotropy, stopped by an error, 3 runs (6 atoms, 8×8×8 k-mesh, spin-polarised): 51 to 92 s each on 16 vCPUs (Intel Xeon), summing to 3.3 min."]}}